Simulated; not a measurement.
{"step": "CH3NC(CH3)(O)NCH3* → Me-amd* + O*", "abbreviations": {"Me-amd": "N,N'-dimethylacetamidinate, C4H9N2"}, "face": "Cu(111)", "about": "Part of a network of reactions for the thermal atomic layer deposition of Cu on itself. The slab was cut from the crystal at rev-vdW-DF2's lattice (a = 3.608 Å), and is 6.2 Å thick, with its lowest 50% of atoms held. In rev-vdW-DF2's tests of this slab with Cl, CO and an adatom, a finer k-mesh than the energies' moved an energy of adsorption by up to 0.02 eV (1.4%), a wider cell (where the site was the same) by 0.03 eV (2.2%), and more held layers by 0.04 eV (3.0%), where the percentages are of those energies' mean size.", "method": "Plane-wave PAW DFT in our DFT code. rev-vdW-DF2 made the structures and vibrations, from starts that learned potentials proposed, and r²SCAN+rVV10, optB88-vdW and RPBE are single points on those structures. optB88-vdW is close kin to rev-vdW-DF2, so their agreement shows little, and RPBE has no dispersion, so it binds large fragments too weakly. A star marks what is adsorbed. Each fragment is alone in its cell on a clean face, where a film that grows is crowded and rough. Energies are electronic, with no zero-point energy unless they say so. The slab is Cu64, with its lowest 32 atoms held, in a cell of 0.90 nm² by 25 Å, with a dipole correction. Its k-mesh is 2×2 shifted for structures and 4×4 shifted for energies, which are extrapolated from a Gaussian smearing of 0.2 eV. Each energy had a search for lower electronic states. rev-vdW-DF2's also tested for a magnet, and the other methods have spin only where it found one. Wavenumbers are with the slab held still, so by the reduced mass the stretch of a bond to one of its atoms is too low, by up to about half where that atom is much the lighter. Reactants and products are each at their lowest found, and apart, from runs that aren't among those timed here. Atoms count as bonded within 1.22 times the sum of their covalent radii plus 0.1 Å, and hollows of different stacking aren't told apart.", "search": "The learned potential PET-MAD began 18 scans and 40 guesses with the bonds half made, and refined the lowest, which it also tried at 24 other places. Another learned potential climbed from 32 copies of the lowest tops. DFT tried 4 of the lowest paths, and a lower one may exist. Moves between sites and conformers are taken to be faster than the step. One calculator jumped between all these structures, which is the likely cause of any warning on its trajectory's energy.", "known_errors": ["Against 15 barriers of small molecules on Ru, Rh, Ir and NiAl, derived from measurements (three are those of functionals that match molecular beams, one of them RPBE), the mean absolute error was 0.41 eV (46% of the mean size) in rev-vdW-DF2, 0.50 (55%) in r²SCAN+rVV10, 0.35 (39%) in optB88-vdW and 0.16 (18%) in RPBE. On average rev-vdW-DF2 put the 7 from the gas 0.56 eV (77%) too low, the 5 splittings on the surface 0.29 eV (31%) too low and the 3 recombinations 0.28 eV (22%) too high. In rev-vdW-DF2, 29 differences between them of over 0.2 eV (0.87 on average) were 58% off, and 86% had the right sign. So rev-vdW-DF2 missed our pass mark (0.2 eV and 25%, with differences under 50% off and 85% right in sign). RPBE met it. Trends between faces are barely tested. No measured case had a halogen, a precursor or a large ligand, or was on Mo or a silicide.", "A random 162 steps were searched again on PET-MAD alone, about three times as hard and from another seed. In rev-vdW-DF2 its top was over 0.1 eV lower (about 14% of a typical barrier) in 24, and that much higher in 11. Only 10 of the lower ones were converged saddles that lead to the products, and those were at most 0.5 eV lower.", "As a test of the program alone, VASP made r²SCAN+rVV10 single points on the same structures for 1099 steps of smaller fragments without spin. Its barriers differed from our DFT code's by a mean 0.004 eV (0.6% of their mean size), and by at most 0.03."], "outcome": "The top is a saddle that was converged on DFT's forces, with a negative curvature along its mode. DFT relaxations from its two sides gave the structures before and after it. Those could stop at 0.05 eV/Å, so either may be a shelf and no true minimum.", "top_above_the_reactants_eV": {"rev-vdW-DF2": 0.19, "r²SCAN+rVV10": 0.14, "optB88-vdW": 0.19, "RPBE": 0.26, "range": "0.12 eV, 62% of their mean size (0.05 eV without RPBE)"}, "reaction_energy_eV": {"rev-vdW-DF2": -1.17, "r²SCAN+rVV10": -1.27, "optB88-vdW": -1.22, "RPBE": -1.41, "range": "0.24 eV, 19% of their mean size (0.10 eV without RPBE)", "signs": "agree"}, "rates": {"about": "By transition-state theory, at kT/h over the highest in free energy of the top and the two sides, with no tunnelling, diffusion or count of equivalent paths. Where two fragments meet, a constant is per site, and is to be multiplied by both coverages. The adsorbate's atoms vibrate harmonically on a rigid slab, with imaginary modes and those under 50 cm⁻¹ raised to that, which understates the entropy of what is loosely bound.", "°C": [200, 300, 400], "forward": {"rev-vdW-DF2_zero_point_change_to_the_top_eV": -0.04, "rev-vdW-DF2_prefactor_over_the_top_at_300_°C_per_s": "1.0e+13", "log10_rate_constant_per_s": {"rev-vdW-DF2": [11.3, 11.7, 11.9], "r²SCAN+rVV10": [11.9, 12.1, 12.3], "optB88-vdW": [11.4, 11.7, 11.9], "RPBE": [10.6, 11.1, 11.4], "range": [1.3, 1.0, 0.9], "range_without_RPBE": [0.6, 0.4, 0.4]}}, "backward": {"rev-vdW-DF2_zero_point_change_to_the_top_eV": -0.04, "rev-vdW-DF2_prefactor_over_the_top_at_300_°C_per_s": "2.6e+11", "log10_rate_constant_per_s": {"rev-vdW-DF2": [-2.6, -0.1, 1.6], "r²SCAN+rVV10": [-3.1, -0.6, 1.2], "optB88-vdW": [-3.1, -0.6, 1.2], "RPBE": [-5.9, -2.8, -0.7], "range": [3.3, 2.7, 2.3], "range_without_RPBE": [0.5, 0.5, 0.4]}}}, "in_rev-vdW-DF2": {"apart": {"CH3NC(CH3)(O)NCH3*": "N to 2 Cu (×2); O to 1 Cu", "Me-amd*": "N to 1 Cu (×2)", "O*": "O to 3 Cu"}, "along_the_path": {"before": {"eV_against_the_top_on_the_structures_mesh": -0.09, "parting_C6–O11_Å": 1.44, "bonded": "N to 2 Cu; O to 2 Cu; N to 1 Cu"}, "top": {"eV_against_the_top_on_the_structures_mesh": 0.0, "parting_C6–O11_Å": 1.56, "bonded": "N to 2 Cu; O to 2 Cu; N to 1 Cu"}, "after": {"eV_against_the_top_on_the_structures_mesh": -1.43, "parting_C6–O11_Å": 3.45, "bonded": "N to 1 Cu (×2); O to 3 Cu"}}, "at_the_top": {"bonds_to_the_slab_Å": {"N5–Cu(s)": [2.04, 2.08], "O11–Cu(s)": [1.97, 2.04], "N12–Cu(s)": [1.91]}, "own_bonds_Å": {"C1–N5": 1.47, "N5–C6": 1.48, "C6–C7": 1.52, "C6–O11": 1.56, "C6–N12": 1.41, "N12–C13": 1.45}, "bader_charge_e": -1.26, "bader_charges_e": {"C1": 0.32, "N5": -0.97, "C6": 0.95, "C7": 0.04, "O11": -0.97, "N12": -1.0, "C13": 0.35}, "work_function_eV": {"clean": 5.02, "with_it": 4.25}, "d_band_centre_of_the_bonded_atoms_when_clean_eV": -2.44, "largest_move_of_a_slab_atom_Å": 0.23, "wavenumbers_cm-1": "64i 89 92 114 148 182 215 225 236 268 284 323 348 393 423 441 495 563 593 739 848 1009 1016 1050 1061 1079 1103 1123 1159 1235 1350 1383 1388 1404 1411 1424 1425 1441 1452 2812 2869 2909 2925 2934 2960 2968 3032 3053", "structure_Å": "C1 0.00 0.00 2.62; H2 0.98 0.45 2.84; H3 -0.62 0.77 2.14; H4 -0.49 -0.25 3.58; N5 0.08 -1.17 1.74; C6 0.90 -2.29 2.25; C7 1.38 -2.16 3.69; H8 2.07 -2.98 3.91; H9 0.55 -2.19 4.41; H10 1.94 -1.22 3.83; O11 2.22 -2.19 1.41; N12 0.26 -3.50 1.93; C13 0.37 -4.62 2.83; H14 -0.27 -5.44 2.46; H15 1.40 -5.03 2.91; H16 0.02 -4.38 3.85; Cu(s) -1.29 -1.30 0.23; Cu(s) 1.22 -1.10 0.01; Cu(s) 2.52 -3.57 0.04; Cu(s) -0.09 -3.64 0.05"}}, "run_times": ["a search for a fragment's poses with the learned potential PET-MAD (80 atoms): 913 s on 16 vCPUs (Intel Xeon).", "a search for a step's saddles with the learned potential PET-MAD (80 atoms): 1,713 s on 16 vCPUs (Intel Xeon).", "rev-vdW-DF2 search for a saddle and its ends in our DFT code, with the learned potential PET-MAD choosing the steps, 2 runs (80 atoms): 454 to 879 s each on 16 vCPUs (AMD EPYC).", "rev-vdW-DF2 relaxation of a slab in our DFT code (64 atoms): 33 s on 16 vCPUs (AMD EPYC).", "rev-vdW-DF2 single point on a slab in our DFT code, with a search for lower electronic states, 3 runs (64 to 80 atoms): 22 to 859 s each on 16 vCPUs (AMD EPYC).", "r²SCAN+rVV10 single point on a slab in our DFT code, with a search for lower electronic states, 2 runs (64 to 80 atoms): 210 to 690 s each on 16 vCPUs (AMD EPYC, Intel Xeon).", "optB88-vdW single point on a slab in our DFT code, with a search for lower electronic states, 2 runs (64 to 80 atoms): 73 to 89 s each on 16 vCPUs (AMD EPYC, Intel Xeon).", "RPBE single point on a slab in our DFT code, with a search for lower electronic states, 2 runs (64 to 80 atoms): 50 to 224 s each on 16 vCPUs (AMD EPYC, Intel Xeon).", "searches for saddles and their ends with a learned potential, and not DFT (80 atoms): 26 s on one shared H100.", "rev-vdW-DF2 force constants of an adsorbate by finite differences in our DFT code, 3 runs (80 atoms): 452 to 1,369 s each on 16 vCPUs (AMD EPYC, Intel Xeon)."]}